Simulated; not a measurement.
{"property": "capture of carriers at a defect's level", "host": "zircon, ZrSiO₄", "formula": "ZrSiO4", "space_group": "I4_1/amd", "defect": "Al on a site of Si", "symbol": "Al_Si", "level": "(+1/0)", "series": ["Capture at the levels of Al_Si in zircon, ZrSiO₄", "Capture at the (+1/0) level of Al_Si in zircon, ZrSiO₄, alone and with a neighbouring defect", "Capture at the (+1/0) level of defects on a site of Si in zircon, ZrSiO₄", "Capture at the (+1/0) level of Al on a cation's site, in several hosts"], "method": "Every value is calculated by DFT, and not measured, in our plane-wave PAW DFT code. Each is under its method's name: the screened hybrid HSE06; DD-r²SCAN, which is r²SCAN with a share of 1/ε∞ = 0.257 of unscreened exact exchange; the middle-range hybrid HISS; or plain r²SCAN, whose gap is too narrow. The cell has 180 sites, on r²SCAN's lattice, with one mean-value k-point and smooth cutoffs centred on 510 eV (HSE06 and HISS) and 540 eV (DD-r²SCAN and r²SCAN). Each charge's start came from a search of many sites, shapes and spins in r²SCAN and HSE06, on an earlier build. HSE06 relaxed those starts. To find two states that a downhill path joins, one charge's structure is then given the other charge and relaxed. Each method relaxed both states at those spins, and followed each along the line through the minima, with closed shells kept unpolarised. Lower electronic states were searched for at both minima's structures, and not at the other points. The points take a looser SCF tolerance than the default, which moved a test's energy by under 0.2 meV. Where the carrier leaves its orbital on the defect, the difference of the two curves is extended as a straight line. Levels have Kumagai and Oba's correction (Phys. Rev. B 89, 195205), and count from that method's own band edges. The ions beyond the cell are added, as a second vibration that a point charge displaces, to the relaxation energies, Huang–Rhys factors, light, barriers and cross-sections. Cross-sections follow Alkauskas, Yan and Van de Walle (Phys. Rev. B 90, 075202), on each method's anharmonic curves. All take HSE06's electron–phonon coupling with the bands within 26 meV of the edge, uncorrected for the cell's charge, and a point charge's Sommerfeld factor at HSE06's harmonic mean mass. That analysis is by our own code. There is no spin–orbit coupling, dispersion term, vibrational entropy or narrowing of the gap by vibrations.", "lab_check": {"result": "This kind missed most of the marks that were set before it was compared with measurements. Only its levels passed. The figures are HSE06's, mostly for Si, Ge and GaN, and no gate oxide or silicon nitride was checked.", "levels": "Passed in HSE06 and DD-r²SCAN, and missed in the other two. 55 of 57 were found, and missed by 0.13 eV on average (10% of the gap), and by up to 0.67. DD-r²SCAN's missed by 0.13, HISS's by 0.18 and r²SCAN's by 0.28. Differences within a host missed by 0.14 eV, which is 90% of their mean size, though those over 0.2 eV had the right sign in 93% of pairs. The only three in oxides (Ga₂O₃ and ZnO) were all about 0.4 eV too shallow (34 to 71% of their depth). HSE06's gaps of GaN and AlN are 8% too narrow, and the other hybrids' 5 to 16% too wide. Oxides' gaps may be further off.", "relaxation_energies": "Missed. 20 were too large by 0.17 eV on average (53% of the measured mean), as an offset and not a factor, and the other hybrids' were larger still. In GaN about 0.07 eV of that comes from how the measured ones are defined. Changes within a host were good to 28%, and those over 0.1 eV had the right sign in 96% of pairs. Ten phonon energies were 37% too low, largely as they leave out the ions beyond the cell.", "light": "Missed. All 16 energies were too low, by 0.45 eV on average (17%; DD-r²SCAN's missed by 12% and HISS's by 11%) and by up to 1.3 in ZnO, though changes over 0.2 eV within a host all had the right sign. Ten widths in GaN were within 11% on average, but their order was unreliable.", "cross_sections": "Missed badly. 30 of 44 got a value. The 16 that release under three times their relaxation energy were off by a median factor of 10, and by up to 10⁵. The other 14 were off by a median factor of about 6,000, and by up to 10¹⁰ or more, nearly all too low, as were all 7 at attractive centres.", "barriers": "Missed. The cross-sections' own had a value for only 11, which missed by 0.02 eV on average, or as much as their size. Of the 16 classical barriers on the curves, 8 were under 0.1 eV, and the rest were 0.12 to 2.3 eV. So a high barrier or a small cross-section here doesn't show that the real capture is slow."}, "known_error": "A random sample, of 69 levels of 25 defects, was repeated in HSE06 in a cell about twice as large, at one k-point. In gaps over 2 eV the levels moved by 0.3% of the gap on average, the relaxation energies by 1.5% of their mean and the barriers by 5% of theirs. In narrower gaps those were 1.3%, 7% and 27%, the last mostly in a few cases. Cross-sections typically moved under twofold, but at worst by over 10⁵ (in Ge). By the later, fuller set of those repeats, about one in nine distances between the minima, and one in seven Huang–Rhys factors, moved by 10% or more. Searching 26 crossings in all coordinates changed their barriers by about 20% of their mean, and lowered 5 by over 0.1 eV. In a small cell, VASP's HSE06 repeated 172 sums of the two relaxation energies to 0.3% of their mean in the wider gaps, and to 0.5% in the narrower. In one more it ended in another electronic state, and was 55% higher. A barrier that rests on an extended curve is rough. Searching 61 defects again, with three times the random moves, found a lower state at 7 of their 183 stable charges (4%).", "definitions": "Q is the mass-weighted distance along the straight line from the higher charge's minimum (x = 0) to the lower's (x = 1). A charge's relaxation energy is its energy at the other's structure above its own minimum. Its phonon energy is from the cell's curvature along Q about that minimum, and its Huang–Rhys factor counts the phonons in its relaxation. A barrier on the curves is the least classical energy at which the two states meet, with the carrier at its band's edge. Tunnelling or a crossing off the line can make a real activation energy far lower, and a repulsive centre's field adds to it. Marcus's is (released − λ)²/4λ, for the mean relaxation energy λ, where the two are within twofold. A capture is inverted if it releases more than the final charge's relaxation energy. Light's energies are vertical ones, between the level and that band's edge. They're given where they lie in the gap and both charges keep the carrier on the defect, and don't show that it glows. A width is at half height, for a Gaussian. It takes one vibration along the line for all those in the cell, and so is narrower than they would give wherever soft and stiff ones both take part. A cross-section is for direct capture by many phonons alone, into one final structure, and is the coefficient over √(3kT/m), with the density-of-states mass. It leaves out capture through excited or hydrogen-like states, other vibrations, Auger capture and light, so a real one can be far larger. The carrier is taken to be in its band, though many oxides trap holes by themselves. A host's atom between the sites, with an empty site beside it, has sometimes just swung aside by about 1 Å, with its bonds whole. A small v is a vacancy.", "notes_with_values_in_HSE06_unless_they_name_another_method": ["Some of these results are doubtful; see the notes after them."], "band_gap_eV": {"HSE06": 6.46, "DD-r²SCAN": 7.68, "HISS": 7.42, "r²SCAN": 5.24}, "level_above_valence_band_eV": {"HSE06": 0.21, "DD-r²SCAN": 0.92, "HISS": 0.78}, "distance_between_the_minima_u½Å": {"HSE06": 2.3, "DD-r²SCAN": 2.49, "HISS": 2.56}, "longest_move_of_an_atom_Å": {"HSE06": 0.17, "DD-r²SCAN": 0.19, "HISS": 0.2}, "part_of_each_relaxation_energy_from_ions_beyond_the_cell_eV": 0.29, "states": [{"charge": 1, "net_spin_μB": 2, "structure_in_HSE06": "One Al lies on a 4-fold site of Si, with 4 O at 1.68 to 1.80 Å.", "relaxation_is_a_rough_one_from_an_extended_curve_in": "HSE06, DD-r²SCAN and HISS", "relaxation_energy_eV": {"HSE06": 0.96, "DD-r²SCAN": 1.24, "HISS": 1.38}, "phonon_energy_meV": {"HSE06": 34, "DD-r²SCAN": 36, "HISS": 37}, "Huang_Rhys_factor": {"HSE06": 22.0, "DD-r²SCAN": 29.0, "HISS": 33.0}}, {"charge": 0, "net_spin_μB": 1, "structure_in_HSE06": "One Al lies on a 4-fold site of Si, with 4 O at 1.70 to 1.82 Å.", "relaxation_energy_eV": {"HSE06": 1.01, "DD-r²SCAN": 1.29, "HISS": 1.43}, "phonon_energy_meV": {"HSE06": 40, "DD-r²SCAN": 41, "HISS": 42}, "Huang_Rhys_factor": {"HSE06": 21.0, "DD-r²SCAN": 27.0, "HISS": 30.0}}], "electron_capture": {"reaction": "Al_Si(+1) + e⁻ → Al_Si(0)", "centre": "attractive", "energy_released_eV": {"HSE06": 6.25, "DD-r²SCAN": 6.76, "HISS": 6.63}, "barrier_rests_on_an_extended_curve_in": "HSE06, DD-r²SCAN and HISS", "barrier_on_the_curves_eV": {"HSE06": "over 2.5", "DD-r²SCAN": "over 2.5", "HISS": "over 2.5"}, "Marcus's_barrier_eV": {"HSE06": "over 2.5", "DD-r²SCAN": "over 2.5", "HISS": "over 2.5"}, "emitted_light_eV": {"HSE06": 5.24, "DD-r²SCAN": 5.48, "HISS": 5.21}, "its_width_at_0_K_eV": {"HSE06": 0.47, "HISS": 0.57}, "doubts_on_the_cross_section": "In HSE06 the capture releases over three times its relaxation energy, where one vibration gives far too little, and other routes usually take over. An attractive centre often captures much faster through its hydrogen-like states.", "direct_multiphonon_cross_section_at_300_K_cm²": {"HSE06": "under 1e-24", "DD-r²SCAN": "under 1e-24", "HISS": "under 1e-24"}, "in_HSE06": {"coupling_eV_per_u½Å": 0.0063, "coupling_taken_at": "Al_Si(+1)", "Sommerfeld_factor_at_300_K": 23.0}}, "hole_capture": {"reaction": "Al_Si(0) + h⁺ → Al_Si(+1)", "centre": "neutral", "energy_released_eV": {"HSE06": 0.21, "DD-r²SCAN": 0.92, "HISS": 0.78}, "barrier_rests_on_an_extended_curve_in": "HSE06, DD-r²SCAN and HISS", "barrier_on_the_curves_eV": {"DD-r²SCAN": 0.02, "HISS": 0.07}, "Marcus's_barrier_eV": {"HSE06": 0.15, "DD-r²SCAN": 0.02, "HISS": 0.07}, "absorbed_light_that_frees_the_carrier_eV": {"HSE06": 1.22, "DD-r²SCAN": 2.2, "HISS": 2.21}, "direct_multiphonon_cross_section_at_300_K_cm²": {"HSE06": 5.4e-17, "DD-r²SCAN": 1.1e-14, "HISS": 1.9e-15}, "its_range_among_the_hybrids_in_decades": 2.3, "in_HSE06": {"coupling_eV_per_u½Å": 0.029, "coupling_taken_at": "Al_Si(+1)", "Sommerfeld_factor_at_300_K": 1.0, "coefficient_at_300_K_cm³_per_s": 3.2e-10, "cross_section_cm²": {"150 K": 6.7e-18, "450 K": 1.6e-16}, "its_activation_energy_near_300_K_eV": 0.08}}, "agreement_between_methods": {"the_level_lies": {"in the gap's lower half": "HSE06, DD-r²SCAN and HISS"}, "the_lower_barrier_on_the_curves_is": {"the hole's": "HSE06, DD-r²SCAN and HISS"}, "the_electron's_capture_is": {"inverted": "HSE06, DD-r²SCAN and HISS"}, "the_hole's_capture_is": {"not inverted": "HSE06, DD-r²SCAN and HISS"}, "range_of_λ_among_the_hybrids_as_percent_of_its_mean": 35}, "atoms_in_HSE06": {"orbital_that_takes_the_carrier": "By Löwdin's projections at x = 0.5 and one k-point, which can make like atoms differ, it has 56% on O3 (mostly p) and 6% on O4 (mostly p), and 4% on the half of the atoms that is furthest from the defect.", "bonds_and_near_distances_that_change_most_Å_from_+1_to_0": ["Zr2–O3 2.226 → 2.049", "O3–Zr1 2.377 → 2.217", "O6–Zr2 2.064 → 2.166", "O3–Al1 1.795 → 1.705", "Zr3–O5 2.331 → 2.247", "Zr2–O7 2.195 → 2.271"], "columns": "atom | place at x = 0, in Å from the defect's middle | move to x = 1, in Å | moments at x = 0 and 1, in μB | Bader charges likewise", "nearest_atoms": ["Al1 | 0.00 0.00 0.00 | 0.00 0.17 -0.06 | 0.04 0.02 | 2.56 2.56", "O1 | 0.15 -1.13 -1.24 | -0.01 0.02 0.05 | 0.02 0.02 | -1.48 -1.47", "O2 | -1.13 0.15 1.24 | 0.01 0.01 -0.01 | 0.02 0.01 | -1.48 -1.48", "O3 | 0.14 1.42 -1.10 | 0.00 0.02 -0.09 | 0.79 0.02 | -0.91 -1.47", "O4 | 1.42 0.14 1.10 | -0.01 0.02 -0.01 | 0.79 0.79 | -0.90 -0.90", "Zr1 | 0.16 0.10 -3.07 | 0.00 0.07 0.07 | 0.00 0.00 | 2.81 2.81", "O5 | -1.90 0.21 -2.54 | -0.05 -0.05 -0.05 | 0.04 0.00 | -1.51 -1.53", "Zr2 | 0.17 3.60 -1.53 | -0.01 -0.14 0.00 | 0.01 0.00 | 2.80 2.81", "Zr3 | -3.16 0.17 -4.50 | 0.01 -0.01 0.01 | 0.00 0.00 | 2.82 2.81", "O6 | 0.16 5.61 -1.08 | 0.00 -0.04 0.00 | 0.00 0.00 | -1.52 -1.54", "O7 | 0.18 4.71 -3.43 | 0.00 -0.01 0.00 | 0.00 0.00 | -1.52 -1.53"]}, "curves_in_HSE06": {"columns": "x | Q in u½Å | the cell's energy in eV above its own minimum, of Al_Si(+1) | of Al_Si(0). Brackets mark a point that the curve leaves out, as one charge's electrons are changing their state there or before it, and a dash one that wasn't obtained.", "points": ["-1.92 | -4.42 | 2.546 | –", "-1.37 | -3.16 | 1.381 | (2.806)", "-0.89 | -2.05 | 0.594 | (1.804)", "-0.44 | -1.02 | 0.149 | 1.171", "0.00 | 0.00 | 0.000 | 0.717", "0.25 | 0.58 | 0.046 | 0.468", "0.50 | 1.15 | 0.170 | 0.231", "0.75 | 1.73 | (0.310) | 0.062", "1.00 | 2.30 | (0.357) | 0.000", "1.38 | 3.18 | (0.509) | 0.162", "1.73 | 3.98 | (0.943) | 0.619", "2.07 | 4.77 | (1.717) | 1.419", "2.42 | 5.58 | – | 2.622"]}, "host_crystal": {"primitive_cell_Å": ["3.3114 3.3114 2.9940", "-3.3114 -3.3114 2.9940", "3.3114 -3.3114 -2.9940"], "supercell_matrix": [[-3, -2, -2], [2, 0, -1], [0, -1, 2]], "nearest_image_Å": 13.8, "means_over_directions_in_r²SCAN": {"optical_permittivity": 3.89, "static_permittivity": 12.4, "mean_longitudinal_optical_phonon_meV": 97}, "masses_of_one_band_and_valley_in_HSE06": {"electron": {"density_of_states": 4.3, "harmonic_mean": 3.1}, "hole": {"density_of_states": 3.8, "harmonic_mean": 2.2}}}, "notes_on_the_results": {"notes_with_values_in_HSE06_unless_they_name_another_method": ["The search for starts, in HSE06 or r²SCAN, met a state well under its own lowest Al_Si(+1), at this charge or another, in which the host had rearranged further or another defect had formed. That state wasn't taken as a start.", "The search for starts, in HSE06 or r²SCAN, met a state well under its own lowest Al_Si(0), at this charge or another, in which the host had rearranged further or another defect had formed. That state wasn't taken as a start.", "In HSE06 the carrier moves to other atoms on the way to the conduction band, and the curves follow it. Its first orbital might give a lower barrier.", "In DD-r²SCAN the carrier changes its orbital on the defect between the minima. The curves keep to one orbital, so barriers beyond that change are less sure.", "In r²SCAN a carrier spread over the cell on relaxing, so there are no values."]}, "run_times": ["HSE06 relaxation and search for lower electronic states in our DFT code, 3 runs (180 atoms): 31 to 54 s each on one H100.", "HSE06 in our DFT code: both charges' relaxations, the points of both curves, and the searches for lower electronic states (180 atoms): 302 s on one H100.", "HSE06 relaxation of the perfect supercell, and band edges in the primitive cell, in our DFT code (180 atoms): 14 s on one H100.", "HSE06 electron–phonon couplings with the band edges in our DFT code (180 atoms): 169 s on one H100.", "DD-r²SCAN in our DFT code: both charges' relaxations, the points of both curves, and the searches for lower electronic states (180 atoms): 439 s on one H100.", "DD-r²SCAN relaxation of the perfect supercell, and band edges in the primitive cell, in our DFT code (180 atoms): 16 s on one H100.", "HISS in our DFT code: both charges' relaxations, the points of both curves, and the searches for lower electronic states (180 atoms): 439 s on one H100.", "HISS relaxation of the perfect supercell, and band edges in the primitive cell, in our DFT code (180 atoms): 27 s on one H100.", "r²SCAN in our DFT code: both charges' relaxations, the points of both curves, and the searches for lower electronic states (180 atoms): 1,135 s on 32 vCPUs (AMD EPYC 9755).", "r²SCAN relaxation of the perfect supercell, and band edges in the primitive cell, in our DFT code (180 atoms): 18 s on 32 vCPUs (AMD EPYC)."]}